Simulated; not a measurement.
{"formula": "Rb2TeSe2", "space_group": "Cmc2_1", "property": "refractive index and optical absorption", "method": {"name": "r²SCAN+rVV10 by independent particles, moved to HSE06's gap, without excitons, local fields, phonons or spin–orbit coupling", "program": "dft", "known_error": "In our tests on 54 crystals with direct gaps over 1.2 eV, it missed the refractive index measured below the gap by 3% on average, while Abbe numbers were about a quarter too high, and absorption near the edge was often only half the measured."}, "notes": ["Local fields, which are strong in a molecule or a molecular ion, would lower the index most along its bonds, and can halve the birefringence. If p, d or f levels of Te form a band edge, spin–orbit coupling mixes them, which can brighten a weak or forbidden transition, though not one that parity forbids, and can shrink the spread between polarisations.", "The onsets share the error of HSE06's gap. In our tests on 150 semiconductors to which it gave 1 to 4 eV, HSE06 missed the measured gap by 0.3 eV on average, and was up to about 1 eV too narrow in ionic ones.", "Coordinates of k are in the reciprocal axes of the conventional cell.", "The remaining notes are on the crystal's structure and ground state.", "Without spin–orbit coupling, a narrow gap in r²SCAN+rVV10 of a compound of Sb, Te, Hg or Tl can be too wide as well as too narrow."], "caution": "Some of these results are doubtful; see the notes after them.", "structure": {"cell": {"a": 7.917, "b": 10.927, "c": 7.972}, "sites": [["Rb", "4a", 0, 0.0767, 0], ["Rb", "4a", 0, 0.3996, 0.2], ["Te", "4a", 0, 0.279, 0.6419], ["Se", "8b", 0.2544, 0.1609, 0.3386]], "relaxed_in": "r²SCAN+rVV10", "starting_structure": "a calculated one from the Materials Cloud three-dimensional crystals database, as copied in the data set Massive Atomic Diversity"}, "values": {"refractive_index_at_long_wavelengths": 2.51, "electronic_permittivity": 6.45, "refractive_index_at_589_nm": 3.06, "refractive_index_at_589_nm_by_polarisation": {"along a": 3.94, "along b": 2.24, "along c": 3.02}, "birefringence_at_long_wavelengths": 0.85, "birefringence_at_589_nm": 1.702, "abbe_number": null, "onset_of_direct_absorption_at_1_per_μm_eV": 1.55, "onset_above_band_gap_eV": 0.07, "onset_of_direct_absorption_at_10_per_μm_eV": 2.05, "direct_absorption_at_589_nm_per_μm": 12, "efficiency_of_an_ideal_solar_cell_0.5_μm_thick_by_direct_absorption_percent": 29.2}, "ground_state": {"method": "r²SCAN+rVV10", "program": "dft", "energy_above_hull_meV_per_atom": 0, "magnetic_order": "none"}, "notes_on_the_results": {"notes": ["Every transition is moved up by 0.43 eV, which makes the least direct gap 1.54 eV, as in HSE06. The band gap in HSE06 is 1.47 eV, and without phonons nothing is absorbed between the two.", "The transition across r²SCAN+rVV10's least direct gap, at the zone-boundary point k = (0, 1, 0), is weak: its Kane energy 2|p|²/m is 0.33 eV, as a mean over polarisations (0.00 along a, 0.00 along b and 0.99 along c). The first transition at that point whose mean Kane energy is 1 eV or more lies 0.50 eV higher.", "Some polarisation reaches 1 per μm at 1.54 eV, and at 2.11 eV all of them do, a spread of 0.57 eV. By axis, it is first reached at 1.58 eV along a, 2.11 eV along b and 1.54 eV along c.", "Up to 9 eV, the mean ε₂, smoothed, has peaks of 6.2 at 2.6 eV, 6.6 at 3.3 eV, 4.6 at 5.2 eV and 5.1 at 6.9 eV.", "Light of 589 nm lies above the direct gap, so the index there is the real part of a complex one, which we haven't tested and which can change fast with the wavelength. The mean index doesn't rise from 656 nm to 486, where it is 3.06 and 2.90, so it has no Abbe number.", "The mean indices, the absorption, its onsets and the efficiency are from n and k averaged over the three principal polarisations, whose permittivities are the eigenvalues of the complex tensor. The electronic permittivity is the mean of those eigenvalues in the static limit, and so needn't be the mean index squared. At 589 nm the three polarisations have indices of 2.24, 3.02 and 3.94, and coefficients 4πk/λ of 0.97, 14 and 21 per μm. Where the polarisations differ much, a real film or powder can be far from their mean, depending on its grains' size and orientation.", "Sunlight (AM1.5G) offers 30.0 mA/cm² above the band gap of 1.47 eV, of which a film 500 nm thick on a mirror, with no reflection at its front, absorbs 27.1 by direct transitions. With only the radiative loss of a perfect absorber with that gap, a film's efficiency would be 29.2%.", "Spin–orbit coupling, which is left out, narrows the least direct gap by 0.05 eV, and may move the onsets by as much."]}, "run_times": {"this_property": ["HSE06 single point with band energies (10 atoms, 48 k-points, bands at 6 k-points): 62 s on 16 vCPUs (AMD EPYC).", "r²SCAN+rVV10 single point with independent-particle optics, 2 runs (10 atoms, 48 k-points): 55 s (1 k-point for the optics, 18 empty bands) and 7.2 min (60 empty bands) on 4 vCPUs (AMD EPYC).", "Together these used 49 vCPU-minutes."]}}